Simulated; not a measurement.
{"formula": "Ta4Nb3Mo2", "space_group": "P-1", "property": "Bader charges", "method": {"name": "r²SCAN, with Bader's analysis of the density", "program": "our DFT code", "known_error": "In our tests on over 100 crystals, our DFT code's and VASP's mean charges of an element differed by 0.01 e in the median, and by about 0.3 e at most, in perchlorates, where our DFT code's match a calculation with all the electrons."}, "notes": ["Sites are numbered by element in the order of the structure's list, and are given only where an element's atoms differ by 0.05 e or more.", "A Bader charge is not an oxidation state: in a salt it's usually smaller, and in an alloy it also counts how the atoms share the space.", "Our own script averages the atoms' charges, and gives any maximum of the density on a bond between two like atoms of a non-metal or metalloid to those atoms.", "Electrons between the atoms, as in an electride, count as an atom's unless the density has a maximum there.", "The values leave out spin–orbit coupling."], "structure": {"cell": {"a": 5.576, "b": 7.403, "c": 8.419, "alpha": 76.09, "beta": 71.28, "gamma": 75.43}, "sites": [["Ta", "2i", 0.0806, 0.1608, 0.0648], ["Ta", "2i", 0.0834, 0.1759, 0.715], ["Ta", "2i", 0.2486, 0.4961, 0.8398], ["Ta", "2i", 0.4167, 0.8319, 0.6116], ["Nb", "2i", 0.2499, 0.5096, 0.4931], ["Nb", "2i", 0.4156, 0.8231, 0.9476], ["Nb", "2i", 0.4154, 0.8432, 0.2756], ["Mo", "2i", 0.0824, 0.1678, 0.388], ["Mo", "2i", 0.2472, 0.4978, 0.1679]], "relaxed_in": "r²SCAN", "starting_structure": "a calculated one from the Alexandria database"}, "values": {"mean_charges_e": {"Ta": 0.11, "Nb": 0.24, "Mo": -0.58}, "charges_of_unlike_sites_e": {"Ta1": 0.04, "Ta2": 0.09, "Ta3": 0.19, "Ta4": 0.13, "Nb1": 0.27, "Nb2": 0.25, "Nb3": 0.19, "Mo1": -0.55, "Mo2": -0.6}, "mean_basin_volumes_Å3": {"Ta": 17.6, "Nb": 16.4, "Mo": 18.5}}, "ground_state": {"method": "r²SCAN", "program": "our DFT code", "energy_above_hull_meV_per_atom": 40, "magnetic_order": "none"}, "run_times": {"this_property": ["Our DFT code, r²SCAN single point with Bader charges (18 atoms, 270 k-points): 98 s on 16 vCPUs (Intel Xeon)."]}}